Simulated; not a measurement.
{"material": "amorphous Sn₅₅Zn₃₀In₁₅ oxide", "family": "amorphous oxide semiconductors", "design": {"base": "Sn", "second": "In", "second_percent": 15, "third": "Zn", "third_percent": 30, "fourth": null, "fourth_percent": 0}, "nominal_atomic_percent": {"In": 5.71, "O": 61.9, "Sn": 20.95, "Zn": 11.43}, "method": "One cell of this glass, which learned potentials quenched from the melt and DFT then relaxed. One cell's values scatter about the glass's. Springs kept the hot anions from pairing. So fast a quench leaves more disorder than a real glass has, and the composition may really crystallise or unmix. VASP then calculated the cells in r²SCAN+rVV10 at one k-point, without spin. A cell counts as relaxed if no force is over 0.15 eV/Å. A learned potential proposes how the ions follow a strain or a field, and directions in which it slides are pinned. That can leave one cell's modulus a fifth too high. The moduli are Voigt's averages, an upper bound. Neighbours are counted within 1.32 times the cation's usual distance to its three nearest anions, and their means are over the cations. The mean bond length averages each kind of bond's median. The formation energy is from the elements' crystals and molecules, whose runs had their own cutoff and k-meshes, with no correction. The electrons' responses are plain r²SCAN's. The spectrum is of independent electrons on a finer mesh, with the empty bands raised by HSE06's shift. Tauc's line is fitted where α is 30,000 to 200,000 per cm, and no gap is given where it ends well below the cells' lowest transitions. The index is at 633 nm, from ε∞ in a finite field, with that spectrum's dispersion.", "check_against_measurements": {"summary": "Against measurements on dense films and bulk glasses of oxides and oxynitrides, this method's mean error, and its root-mean-square error in a change, were: density 1% low and 5% (45 cases); Young's modulus 18% low and 21% (29 cases); index 1% high and 3% (34 cases); dielectric constant κ 3% low and 37% (76 cases); Tauc gap 13% low and 23% (31 cases, and 1 with no value). Over amorphous materials of all sorts, they were 1% high and 2% for 50 bond lengths, and 1% high and 13% for 53 coordination numbers. No formation energy or thermal conductivity was compared.", "properties": {"density": {"bar": "met", "least_change_taken_as_resolved": "12%"}, "Young's modulus": {"bar": "missed, with an error in a change of 21% (23% among films), against a bar of 11% and 64% for predicting no change", "least_change_taken_as_resolved": "26%"}, "refractive index": {"bar": "missed, with an error in a change of 4.1% among films, against a bar of 3.5% and 19% for predicting no change", "least_change_taken_as_resolved": "7%"}, "dielectric constant κ": {"bar": "missed, with an error in a change of 37% (45% among films), against a bar of 15% and 90% for predicting no change", "least_change_taken_as_resolved": "57%"}, "mean bond length": {"bar": "missed, with an error in a change of 2.7% among films, against a bar of 2% and 22% for predicting no change", "least_change_taken_as_resolved": "4%"}, "mean coordination number": {"bar": "missed, with an error in a change of 13% (15% among films), against a bar of 10% and 69% for predicting no change", "least_change_taken_as_resolved": "17%"}}}, "atoms_in_the_cell": {"In": 6, "O": 62, "Sn": 21, "Zn": 11}, "density_g_per_cm3": 6.208, "youngs_modulus_gpa": 102.014, "mean_coordination": 5.316, "mean_bond_length_angstrom": 2.063, "formation_energy_ev_per_atom": -1.696, "bulk_modulus_gpa": 107.564, "shear_modulus_gpa": 38.01, "failures": [], "structure_from_the_learned_potential": {"cubic_cell_side_angstrom": 10.954, "positions_angstrom": {"In": [[0.598, 9.501, 10.359], [4.579, 5.264, 1.4], [7.267, 6.564, 6.671], [6.794, 7.022, 3.604], [3.153, 0.09, 0.521], [9.208, 9.21, 4.511]], "O": [[1.888, 1.962, 10.937], [3.022, 9.374, 4.372], [1.081, 0.037, 4.137], [0.781, 2.19, 7.314], [5.137, 6.52, 10.873], [2.182, 7.524, 10.237], [10.812, 4.893, 1.332], [7.053, 2.086, 4.367], [8.43, 2.604, 10.563], [6.653, 1.674, 1.817], [2.3, 10.45, 9.52], [5.243, 10.918, 4.181], [10.109, 8.967, 2.634], [8.181, 8.555, 10.077], [6.179, 5.804, 8.165], [8.088, 7.045, 1.978], [0.799, 5.82, 6.775], [2.355, 10.78, 6.641], [4.92, 6.859, 2.744], [2.759, 4.634, 0.406], [6.917, 0.737, 9.586], [10.24, 10.26, 6.109], [4.571, 1.58, 10.829], [9.872, 0.12, 8.569], [0.034, 8.322, 8.708], [10.457, 7.631, 0.318], [8.71, 4.967, 6.62], [0.316, 5.694, 9.532], [3.282, 2.055, 5.211], [1.641, 3.778, 3.478], [0.047, 8.004, 5.04], [8.325, 1.958, 7.175], [1.356, 10.16, 1.254], [7.132, 9.918, 1.318], [2.787, 6.881, 4.548], [8.489, 5.521, 10.179], [1.986, 6.755, 2.114], [4.697, 3.835, 2.901], [8.795, 3.843, 2.498], [5.773, 7.259, 5.421], [7.062, 4.814, 4.385], [2.236, 8.307, 7.065], [4.828, 9.469, 9.688], [3.471, 6.193, 8.032], [0.044, 1.939, 2.171], [4.219, 4.938, 5.893], [8.508, 7.208, 4.984], [9.012, 0.228, 3.462], [6.47, 4.181, 0.97], [5.228, 3.759, 9.665], [4.684, 8.83, 6.857], [7.162, 9.241, 4.023], [3.109, 3.327, 8.198], [8.912, 7.514, 7.568], [9.829, 10.537, 0.441], [7.212, 10.29, 6.94], [10.517, 5.376, 4.078], [4.448, 0.791, 7.743], [3.195, 1.257, 2.307], [9.809, 2.649, 5.218], [6.077, 2.985, 6.963], [3.912, 9.198, 1.386]], "Sn": [[10.113, 6.312, 5.875], [9.546, 7.022, 9.49], [10.805, 10.903, 2.373], [6.445, 2.373, 10.854], [3.603, 9.858, 8.132], [6.996, 0.139, 3.067], [4.802, 4.447, 7.747], [1.242, 9.463, 5.588], [1.152, 6.115, 0.407], [3.887, 7.019, 6.195], [3.33, 8.044, 2.883], [1.532, 6.838, 8.33], [10.143, 1.208, 6.827], [7.845, 3.365, 5.738], [6.502, 1.067, 7.633], [3.269, 0.414, 4.028], [10.527, 3.342, 3.493], [6.733, 3.447, 2.891], [8.8, 8.763, 1.093], [2.658, 1.753, 7.054], [3.32, 3.047, 10.198]], "Zn": [[3.601, 3.823, 4.44], [9.454, 5.857, 2.45], [4.062, 8.027, 10.712], [9.097, 0.897, 10.118], [9.263, 4.099, 0.387], [1.895, 2.651, 1.826], [5.926, 9.544, 5.56], [6.559, 9.811, 10.358], [1.487, 5.727, 3.757], [8.982, 9.515, 7.805], [6.626, 5.734, 10.115]]}}, "structure_relaxed_by_dft": {"cubic_cell_side_angstrom": 10.938, "positions_angstrom": {"In": [[0.438, 9.782, 10.114], [4.603, 5.261, 1.389], [7.265, 6.513, 6.599], [6.781, 7.05, 3.574], [3.143, 0.071, 0.464], [9.217, 9.198, 4.506]], "O": [[1.861, 1.999, 10.905], [3.077, 9.341, 4.415], [1.095, 10.898, 4.07], [0.801, 2.166, 7.352], [5.197, 6.57, 10.888], [2.213, 7.489, 10.208], [10.789, 4.903, 1.328], [7.067, 2.057, 4.394], [8.394, 2.637, 10.532], [6.644, 1.664, 1.825], [2.262, 10.577, 9.389], [5.252, 10.913, 4.2], [10.093, 8.941, 2.616], [8.159, 8.576, 10.005], [6.168, 5.813, 8.11], [8.07, 7.011, 1.957], [0.825, 5.814, 6.771], [2.378, 10.758, 6.581], [4.904, 6.848, 2.736], [2.768, 4.684, 0.41], [6.903, 0.728, 9.592], [10.25, 10.236, 6.125], [4.55, 1.61, 10.807], [9.936, 0.071, 8.64], [0.042, 8.316, 8.667], [10.402, 7.623, 0.291], [8.733, 4.932, 6.627], [0.31, 5.687, 9.515], [3.259, 2.043, 5.204], [1.65, 3.754, 3.476], [0.057, 7.98, 5.026], [8.352, 1.927, 7.229], [1.281, 10.197, 1.069], [7.094, 9.857, 1.338], [2.772, 6.858, 4.563], [8.472, 5.512, 10.131], [1.929, 6.781, 2.137], [4.703, 3.823, 2.904], [8.787, 3.812, 2.524], [5.754, 7.26, 5.382], [7.069, 4.792, 4.427], [2.256, 8.294, 7.064], [4.727, 9.555, 9.778], [3.47, 6.151, 8.027], [0.049, 1.922, 2.176], [4.224, 4.914, 5.879], [8.514, 7.179, 4.941], [9.009, 0.221, 3.448], [6.482, 4.185, 0.998], [5.229, 3.806, 9.673], [4.745, 8.772, 6.939], [7.163, 9.23, 4.039], [3.125, 3.302, 8.194], [8.909, 7.472, 7.522], [9.71, 10.556, 0.453], [7.229, 10.274, 6.941], [10.507, 5.336, 4.095], [4.471, 0.765, 7.707], [3.18, 1.214, 2.28], [9.821, 2.593, 5.239], [6.1, 2.979, 6.981], [3.858, 9.201, 1.431]], "Sn": [[10.116, 6.295, 5.875], [9.536, 7.009, 9.452], [10.787, 10.871, 2.323], [6.422, 2.394, 10.859], [3.596, 9.835, 8.116], [6.997, 0.13, 3.073], [4.8, 4.435, 7.734], [1.264, 9.423, 5.568], [1.113, 6.173, 0.414], [3.898, 6.991, 6.198], [3.313, 8.019, 2.907], [1.548, 6.826, 8.337], [10.16, 1.183, 6.848], [7.866, 3.333, 5.763], [6.505, 1.061, 7.635], [3.277, 0.401, 4.018], [10.518, 3.307, 3.508], [6.733, 3.435, 2.922], [8.782, 8.726, 1.07], [2.674, 1.728, 7.06], [3.302, 3.091, 10.203]], "Zn": [[3.582, 3.81, 4.426], [9.425, 5.823, 2.476], [4.042, 8.016, 10.743], [8.993, 0.91, 10.106], [9.256, 4.117, 0.37], [1.893, 2.639, 1.822], [5.91, 9.518, 5.57], [6.517, 9.781, 10.371], [1.481, 5.706, 3.753], [8.911, 9.479, 7.827], [6.612, 5.728, 10.055]]}}, "run_times": ["melt and quench on the learned potential PET-MAD-S 1.6 (with VASP's single points, to correct its pressure), 6 runs (97 to 102 atoms): 2,339 to 6,980 s each on 16 vCPUs (AMD EPYC, Intel Xeon).", "r²SCAN+rVV10 relaxation in VASP, 6 runs (97 to 102 atoms): 652 to 2,927 s each on 16 vCPUs (AMD EPYC, Intel Xeon).", "r²SCAN response to a field in VASP, 4 runs (100 to 102 atoms): 2,102 to 4,418 s each on 16 vCPUs (AMD EPYC, Intel Xeon).", "r²SCAN+rVV10 force constants in VASP, 4 runs (100 to 102 atoms): 1,606 to 4,703 s each on 16 vCPUs (AMD EPYC).", "r²SCAN+rVV10 elastic constants in VASP, 6 runs (97 to 102 atoms): 2,235 to 3,843 s each on 16 vCPUs (AMD EPYC, Intel Xeon).", "HSE06 levels in VASP, 4 runs (100 to 102 atoms): 294 to 431 s each on 16 vCPUs (AMD EPYC, Intel Xeon).", "r²SCAN optical spectrum in VASP, 4 runs (100 to 102 atoms): 1,415 to 2,743 s each on 16 vCPUs (AMD EPYC, Intel Xeon)."]}